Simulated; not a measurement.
{"formula": "Sr2ZnWO6", "space_group": "P2_1/c", "property": "point defect", "of": {"defect": "Zn on Sr's site"}, "method": {"name": "HSE06 supercell at one k-point, with the atoms held where r²SCAN left them after a search in PBEsol, and corrected for its size", "program": "VASP 6.6.1, with our DFT code for the band gap and the permittivities, and pydefect 0.10.1 for the correction"}, "notes": ["Charges from +2 to −2 were calculated, in a supercell of 80 atoms whose images lie 11.2 Å apart. There, at one mean-value k-point, away from Γ, VASP relaxed 18 defect structures with PBEsol, and then, with r²SCAN, the best at each charge that the defect held. A relaxation stops, often at its first step in the second functional, once it is predicted to gain under 4 meV more in the first or 8 meV in the second, and that gain is counted. One that runs out of steps may have up to 50 meV left. The size correction (after Kumagai and Oba) uses a static permittivity of 25 to 32 by axis.", "An electron that might trap itself beside it wasn't sought. This Zn has no valence electron left to give once the defect's charge is 0, so at +2 the further holes are on the host's atoms. Only the nearest neighbours are listed, so longer bonds may be left out.", "The remaining notes are on the crystal's structure and ground state.", "In a wide-gap oxide of Ti, V, Nb, Ta, Mo or W, the gap in r²SCAN is typically 0 to 15% below the measured edge of absorption, by our tests.", "With spin–orbit coupling a gap in r²SCAN is usually too narrow, so it needn't be nearer the real one than the gap without."], "caution": "Some of these results are doubtful; see the notes after them.", "values": {"host_band_gap_eV": 4.58, "stable_charges": null, "transition_levels": [{"charges": "+2/0", "above_valence_band_eV": 0.68, "below_conduction_band_eV": 3.9}, {"charges": "0/-1", "above_valence_band_eV": null, "below_conduction_band_eV": null}]}, "structure": {"cell": {"a": 5.627, "b": 5.607, "c": 9.713, "beta": 125.35}, "sites": [["Sr", "4e", 0.2524, 0.017, 0.7495], ["Zn", "2a", 0, 0, 0], ["W", "2d", 0.5, 0, 0.5], ["O", "4e", 0.2077, 0.0063, 0.2609], ["O", "4e", 0.2666, 0.7173, 0.0273], ["O", "4e", 0.3125, 0.2373, 0.0279]], "relaxed_in": "r²SCAN", "starting_structure": "a measured one from the Crystallography Open Database"}, "ground_state": {"method": "r²SCAN", "program": "our DFT code", "energy_above_hull_meV_per_atom": 0, "magnetic_order": "none"}, "notes_on_the_results": {"notes": ["The perfect crystal gains by a distortion that a defect or a carrier set off in another calculation, so it is probably unstable at 0 K, and these numbers are for the undistorted form.", "VASP then ran HSE06 on five of the defect's structures and on the perfect cell, with the atoms held. Those are the states that were stable in r²SCAN or might become so, and the hybrid hasn't tested any other charge. The valence-band top is the perfect cell's highest level, moved by r²SCAN's step from its k-point to the true top, and the gap of 4.6 eV is HSE06's by our DFT code. These values leave out spin–orbit coupling, which narrows the ground state's gap by 0.10 eV.", "The study in r²SCAN has these doubts. At a charge of −1, but for the move of the conduction-band bottom to HSE06's, electrons are bound hardly more deeply than in the perfect crystal, if at all, and may lie on the host. So that charge isn't counted. Whether a charge more negative than 0 is stable isn't known, since that turns on an energy that this method can't give. The hybrid ran only on its structures, so a level beside a charge of −1 isn't settled here either.", "As the Fermi level rises through the gap, the defect's charge seems to go from +2 to 0, then −1. (+2/0) lies 0.68 eV above the valence-band top and 3.90 eV below the conduction-band bottom. It takes more than one electron at once (negative U), and there the charge +1 lies 0.19 eV higher. (0/−1) isn't settled, and came out 3.93 eV above the valence-band top and 0.65 eV below the conduction-band bottom.", "Counting from the valence-band top, the study from r²SCAN's energies, in the same gap, has (+2/0) at 0.65 eV; (0/−1) at 4.11 eV. Not all of that study's levels are settled.", "At a charge of 0, it has 4 O at 2.00 to 2.14 Å, where Sr had 9 O at 2.54 to 2.95 Å (of which 5 O are now 3.23 to 3.60 Å away), and lies 0.9 Å off the site. At a charge of −1, with one unpaired electron and 80% of the atoms' spin on one W, it has 4 O at 2.00 to 2.14 Å, where Sr had 9 O at 2.54 to 2.95 Å (of which 5 O are now 3.26 to 3.57 Å away), and lies 0.8 Å off the site. At a charge of +2, it has 7 O at 1.98 to 2.95 Å, where Sr had 9 O at 2.54 to 2.95 Å (of which 2 O are now 3.17 to 3.24 Å away), and lies 0.5 Å off the site, and one O atom has moved 1.4 Å towards the defect's site, and two O have formed a bond of 1.50 Å.", "In the study in r²SCAN, but for the move of the valence-band top to HSE06's, the last hole at a charge of +2 is bound hardly more deeply, if at all, than one that traps itself in the perfect crystal, which gains 0.48 eV with its self-interaction avoided. So it may belong or pass to the host, and that charge may not be stable. In such a compound of W, HSE06's gap may be too wide as well as too narrow, and the levels' depths err with it."], "on_the_method": {"known_error": "This sort of defect wasn't checked systematically, but donors' levels deeper than 0.1 eV were 0.3 eV from measured ones on average, and anion vacancies' 0.5 eV."}}, "run_times": {"this_property": ["Our DFT code, r²SCAN single point (20 atoms, 36 k-points): 8 s on 4 vCPUs (AMD EPYC 9R45).", "Our DFT code, HSE06 single point with band energies (20 atoms, 24 k-points, bands at 6 k-points): 1.9 min on 16 vCPUs (AMD EPYC).", "Our DFT code, r²SCAN single point with band energies (20 atoms, 80 k-points, bands at 4 k-points): 14 s on 4 vCPUs (AMD EPYC).", "Our DFT code, r²SCAN DFPT Γ-point phonons, permittivity and Born charges with their ground state (20 atoms, 36 k-points, further k-points of its own for the field's response): 29 s on 16 vCPUs (AMD EPYC).", "pydefect, finite-size charge corrections, 28 runs: 2 to 5 s each on 4 vCPUs, summing to 66 s.", "Its runs, timed or not, include those on the perfect crystal, and the semilocal search for the defect's structures."]}}